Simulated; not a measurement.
{"formula": "ScZr3O", "space_group": "Pm-3m", "property": "electric field gradients and quadrupole couplings", "method": {"name": "r²SCAN", "program": "dft", "known_error": "In our tests on 74 crystals, 83 quadrupole couplings of various elements lay typically 10% from the measured ones, and within 25% four times in five, though small ones can be far off."}, "notes": ["The gradients are for atoms at rest. Vzz is the tensor's principal value of largest size. A coupling is the size of eQVzz/h, for the isotope's tabulated quadrupole moment Q (Stone, IAEA, INDC(NDS)-0833, 2021)."], "values": {"sites": {"Sc": {"Vzz_1e21_V_per_m2": 0.0}, "Zr": {"Vzz_1e21_V_per_m2": -1.63, "asymmetry": 0.0, "Vzz_axis": "along ⟨100⟩ (towards a neighbouring O)", "isotope": "91Zr", "quadrupole_coupling_size_MHz": 6.92, "highest_NQR_line_MHz": 2.08}, "O": {"Vzz_1e21_V_per_m2": 0.0}}}, "structure": {"cell": {"a": 4.55}, "sites": [["Sc", "1a", 0, 0, 0], ["Zr", "3c", 0, 0.5, 0.5], ["O", "1b", 0.5, 0.5, 0.5]], "relaxed_in": "r²SCAN", "starting_structure": "a calculated one from the Alexandria database"}, "ground_state": {"method": "r²SCAN", "program": "dft", "energy_above_hull_meV_per_atom": 147, "magnetic_order": "none"}, "notes_on_the_results": {"notes": ["Among the atoms of Zr, Vzz lies along 3 different directions."]}, "run_times": {"this_property": ["r²SCAN single point with electric field gradients, 2 runs (5 atoms): 11 s (4,394 k-points) and 15 s (2,048 k-points) on 4 vCPUs."]}}